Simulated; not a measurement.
{"formula": "ScHfFe4", "space_group": "F-43m", "property": "relaxed structure and formation energy", "method": {"name": "r²SCAN", "program": "dft", "known_error": "On magnetic metals in our tests, it missed measured formation enthalpies by 0.08 eV per atom and volumes by 2% on average. Its competing phases and elements may have used any of our builds. Put on one zero, their energies agreed within 0.13 meV per atom in nine of ten, but about one magnetic run in fifty ended in another state."}, "notes": ["A learned potential took the relaxation's first steps, and DFT finished it. No distortion of lower symmetry was looked for, except any that an order of spins or orbitals brings, so the crystal may be unstable against one.", "The values with spin–orbit coupling rest on a further run, with no atom moved and the spins started along c. All the others leave it out.", "The hull is built from a list of measured and predicted phases of these elements, in the same method. Most of those were relaxed by a learned potential and then loosely by DFT, which in a few left the potential's cell as it was.", "In our tests the cohesive energies of 22 transition metals missed by 0.4 eV per atom on average, and a compound carries its elements' errors in proportion.", "The states at the Fermi level are averaged over about 0.1 eV.", "The formation energy is relative to hcp Sc (ferromagnetic in r²SCAN, unlike the real metal; the moments lower that metal by about 40 meV per Sc atom), hcp Hf and ferromagnetic bcc Fe.", "Our list of phases has no other structure of this formula, so none was compared.", "r²SCAN puts the magnetic metals Cr, Fe and Co too low in energy beside many of their compounds, so one that has been made can seem unstable, most of all where that element is among its competing phases. In our tests, the formation energies of CoSb, Co₂P, Zr₂Co, HfCo₂, FeGe, FeSi and Cr₃Si lay about 0.1 to 0.2 eV per atom above measured ones, but those of Pt's alloys with Cr or Fe (CrPt₃, FePt, FePt₃ and Fe₃Pt) lay about as far below.", "r²SCAN can give a metal moments that are too large, or that the real one lacks, and can choose the wrong order."], "structure": {"cell": {"a": 7.032}, "sites": [["Sc", "4a", 0, 0, 0], ["Hf", "4c", 0.25, 0.25, 0.25], ["Fe", "16e", 0.6251, 0.6251, 0.6251]], "relaxed_in": "r²SCAN", "before_relaxation": {"source": "a calculated one from the Alexandria database", "space_group": "F-43m", "cell": {"a": 6.978}, "sites": [["Sc", "4a", 0, 0, 0], ["Hf", "4c", 0.25, 0.25, 0.25], ["Fe", "16e", 0.625, 0.625, 0.625]]}}, "values": {"formation_energy_eV_per_atom": -0.223, "energy_above_hull_meV_per_atom": 0, "cohesive_energy_eV_per_atom": 5.06, "band_gap_eV": 0.0, "states_at_fermi_level_per_eV_per_atom": 0.35, "unenhanced_sommerfeld_coefficient_mJ_per_K2_per_mol_of_atoms": 0.82, "density_g_per_cm3": 8.54, "volume_Å3_per_atom": 14.49, "magnetic_order": "ferrimagnetic", "kind_of_order_is_decided_in_this_method": true, "net_moment_μB_per_formula_unit": 7.04, "formation_energy_with_spin_orbit_eV_per_atom": -0.225, "band_gap_with_spin_orbit_eV": 0.0, "states_at_fermi_level_with_spin_orbit_per_eV_per_atom": 0.35, "dimensions_of_bonding": 3, "is_polar": false, "nearest_neighbours_Å": {"Fe–Fe": 2.48, "Hf–Fe": 2.92, "Sc–Fe": 2.92}, "neighbours": {"Sc": "12 Fe at 2.92 Å and 4 Hf at 3.04 Å", "Hf": "12 Fe at 2.92 Å and 4 Sc at 3.04 Å", "Fe": "6 Fe (3 at 2.48 and 3 at 2.49 Å), 3 Sc at 2.92 Å and 3 Hf at 2.92 Å [icosahedron]"}, "lowest_mixture_of_other_formulas": [{"formula": "ScHf3Fe8", "space_group": "R3m", "share_of_atoms": 0.5, "formation_energy_eV_per_atom": -0.239, "structure_is_from": "Alexandria"}, {"formula": "Sc3HfFe8", "space_group": "R3m", "share_of_atoms": 0.5, "formation_energy_eV_per_atom": -0.199, "structure_is_from": "Alexandria"}], "energy_above_that_mixture_meV_per_atom": -4}, "notes_on_the_results": {"notes": ["The relaxed crystal is itself among the listed phases, one built by analogy with a form of ScZrFe₄."]}, "run_times": {"relaxation_and_ground_state": ["The learned potential PET-OMat, first guess at the structure, which DFT may not use (6 atoms): 7 s on 4 vCPUs (AMD EPYC).", "r²SCAN single point, 2 runs (6 atoms, spin-polarised): 10 s (5×5×5 k-mesh) and 19 s (8×8×8 k-mesh, light settings) on 4 vCPUs (AMD EPYC).", "r²SCAN relaxation (6 atoms, 432 k-points, spin-polarised, 5 steps): 22 s on 4 vCPUs (AMD EPYC).", "r²SCAN relaxation, 3 runs (12 atoms, spin-polarised): from 21 s (200 k-points, 3 steps) to 58 s (216 k-points, 8 steps) on 16 vCPUs (AMD EPYC), summing to 1.7 min.", "r²SCAN single point, 8 runs: from 7 s (6 atoms, 8×8×8 k-mesh, light settings) to 50 s (12 atoms, 256 k-points, spin-polarised, light settings) on 4 vCPUs (AMD EPYC), summing to 3.5 min.", "r²SCAN single point, 2 runs (12 atoms, spin-polarised): 18 s (500 k-points) and 19 s (256 k-points, light settings) on 16 vCPUs (AMD EPYC).", "r²SCAN single point with band energies (6 atoms, 1,024 k-points, bands at 96 k-points, spin-polarised): 30 s on 4 vCPUs (AMD EPYC).", "r²SCAN single point with density of states (6 atoms, 6×6×6 k-mesh, 12×12×12 k-mesh for the density of states, spin-polarised): 16 s on 4 vCPUs (AMD EPYC).", "r²SCAN+SOC single point with density of states (6 atoms, 6×6×6 k-mesh, 12×12×12 k-mesh for the density of states): 61 s on 16 vCPUs (AMD EPYC).", "Together these used 74 vCPU-minutes."]}}